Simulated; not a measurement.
{"formula": "MoO2Te", "space_group": "P-1", "property": "orbital make-up of the electronic states", "method": {"name": "r²SCAN+U (U = 2.7 eV on Mo), with Löwdin's projections of the states", "program": "our DFT code", "known_error": "In our tests on eleven compounds of Cr to Ni, VASP's U, which acts on other orbitals than our DFT code's, gave the d states 1 to 9 points more of the valence edge, in one made the lowest empty state another band's, and moved the d states' centre up by up to 0.4 eV and the anion's p down by up to 0.6 in the five where those were compared, while another choice of orbitals often changes a share by 10 to 60% of itself."}, "notes": ["Our DFT code projects the states on free atoms' orbitals, made orthogonal by Löwdin's method, and our own script averages over energy, so counts and shares are approximate.", "A shell's centre is the mean energy of the middle 80% of its filled states, over all its element's atoms, and its marks are the means around their 10% and 90% points. Its count includes its share of the bonds, so a formally empty shell has one too.", "What a shell has below the lowest energy that is counted, as in the 2s bands of N, O and F, is left out, so its count can be short.", "Energies are from the Fermi level, and states are counted down to −12 eV, or −17 for Te 5s. A shell may have gaps between its marks, so its centre is a mean and needn't be a level. Weight in a distant band can pull a mark far out, and the centre too.", "The U lowers the filled states of the shell that it acts on and raises the empty ones, so these figures depend on its size.", "Densities of states are of both spins, and are converged to about 5%, except beside narrow peaks and in dips. Those at the Fermi level are averaged over about 0.1 eV, so beside a steep edge they take in its tail.", "The rest of the states lies in shells that aren't named, such as most elements' outer s, or in no orbital, as between the atoms. Most metals' empty p shells aren't projected on, so their neighbours' counts and shares take in part of that weight.", "These states are calculated without spin–orbit coupling, which would split Te 5p.", "The remaining notes are on the crystal's structure and ground state.", "A non-collinear magnetic order, of which none was calculated, may be lower.", "r²SCAN+U can choose the wrong magnetic order, or give one to a crystal that really has none."], "caution": "The crystal's structure or ground state is in some doubt; see the notes after the results.", "values": {"filled_shells": {"Mo 4d": {"electrons_per_atom": 4.0, "centre_eV": -4.2, "lower_mark_eV": -7.4, "upper_mark_eV": -1.9}, "O 2p": {"electrons_per_atom": 4.9, "centre_eV": -5.54, "lower_mark_eV": -7.5, "upper_mark_eV": -3.0}, "Te 5s": {"electrons_per_atom": 1.9, "centre_eV": -11.25, "lower_mark_eV": -13.3, "upper_mark_eV": -4.3}, "Te 5p": {"electrons_per_atom": 3.3, "centre_eV": -3.52, "lower_mark_eV": -7.3, "upper_mark_eV": -0.5}}, "states_at_the_fermi_level_per_eV_per_atom": 0.2, "mean_states_per_eV_per_atom_in_ranges_from_the_fermi_level": {"−1.5 to 0 eV": 0.2, "−0.3 to 0 eV": 0.21, "0 to 0.3 eV": 0.19, "0 to 1.5 eV": 0.18}, "shares_at_the_fermi_level_percent": {"Te 5p": 78, "O 2p": 9, "Mo 4d": 5, "Te 5s": 1, "the rest": 6}, "states_at_the_fermi_level_per_eV_per_atom_of_its_element": {"Mo 4d": 0.04, "O 2p": 0.037, "Te 5s": 0.01, "Te 5p": 0.62}}, "structure": {"cell": {"a": 3.265, "b": 3.28, "c": 6.539, "alpha": 85.67, "beta": 79.14, "gamma": 63.39}, "sites": [["Mo", "1a", 0, 0, 0], ["O", "2i", 0.2809, 0.3459, 0.1554], ["Te", "1g", 0, 0.5, 0.5]], "relaxed_in": "r²SCAN+U (U = 2.7 eV on Mo)", "starting_structure": "a calculated one from the Alexandria database"}, "ground_state": {"method": "r²SCAN+U", "program": "our DFT code", "energy_above_hull_meV_per_atom": 328, "magnetic_order": "antiferromagnetic", "kind_of_order_is_decided_in_this_method": false}, "notes_on_the_results": {"notes": ["Within 1.5 eV of the Fermi level the density of states, per eV and atom and averaged over about 0.1 eV, is highest (0.41) at the upper end of that range. Within 1.5 eV of the Fermi level it is lowest (0.080) at +1.10 eV.", "The remaining notes are on the crystal's structure and ground state.", "The crystal's relaxation began in space group R-3m with 4 atoms in the primitive cell, and didn't keep that symmetry.", "Started from a learned potential's guess instead, DFT relaxes the crystal into another form, with space group P-1 and 20.55 Å³ per atom, which is 83 meV per atom lower, and which the energy above the hull doesn't count.", "Against the structure on which the magnetic orders were first compared, the lowest one's relaxation strains the crystal by up to 6.0% and shifts atoms by up to 0.05 Å.", "The electrons with a U may settle in several states, and this is the lowest that a search found in this cell.", "The crystal comes out as a metal with its U, which suits insulators: a U favours moments, and an order of charges or orbitals that would open a gap can be missed.", "A U works against bonds between atoms of Mo or W, and favours moments in their place: in our tests with r²SCAN, it removed the pairs of MoO₂'s measured structure, and took the real La₂Mo₂O₇ from 9 to 67 meV per atom above the hull. Here such atoms have moments and lie near enough to bond, so those moments, the structure and any gap may be false, and the crystal may seem more stable than it is."]}, "run_times": {"this_property": ["Our DFT code, r²SCAN+U single point with density of states (8 atoms, 462 k-points, 2,280-point k-mesh for the density of states, spin-polarised): 2.0 min on 16 vCPUs (AMD EPYC)."]}}